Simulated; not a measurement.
{"formula": "C4H18Cl6Hg3N2O2S2", "space_group": "P-1", "property": "Seebeck coefficient against doping and temperature", "of": {"carriers": "electrons"}, "method": {"name": "Boltzmann equation at a constant relaxation time, on HSE06's bands with spin–orbit coupling, as our own script fitted them to its levels and r²SCAN's", "program": "The DFT code and BoltzTraP2 26.3.1", "known_error": "In our only tests with gaps over 1 eV in r²SCAN, on three oxides and TiCoSb, whose gaps reach 2.2 eV, it fell short of all 14 measured coefficients, typically by a third."}, "notes": ["BoltzTraP2 interpolated the bands from 204 k-points that symmetry leaves distinct, and misses further points near the edges by about 1 meV.", "Each mass is that of one parabolic band with as many electrons and the same conductivity or Seebeck coefficient.", "The values without an axis are for grains of all orientations side by side. In so low a symmetry the axes are the conductivity's principal ones, which are found anew at each doping and temperature.", "While one sign of carrier conducts, the coefficient depends on how the relaxation time changes with energy, and not on its length. The second set of values has scattering in proportion to the density of states, which in doped crystals missed measurements by more, nearly always falling short, and sometimes had the wrong sign.", "The highest power factor is sought among the dopings of 10¹⁷ to 10²¹ per cm³ that give the coefficient the carriers' own sign, and leave the Fermi level within 0.5 eV of the gap.", "Doping only moves the Fermi level in the static crystal's bands, which is crude at 10²¹ per cm³. Phonon drag and polarons are left out, and whether the crystal can be so doped or so heated isn't calculated.", "The remaining notes are on the crystal's structure and ground state.", "The gap in r²SCAN+rVV10 is typically 20 to 30% too narrow, by our tests."], "structure": {"cell": {"a": 6.81, "b": 8.608, "c": 8.865, "alpha": 110.48, "beta": 102.06, "gamma": 99.38}, "sites": [["N", "2i", 0.1586, 0.6995, 0.462], ["H", "2i", -0.009, 0.6675, 0.1094], ["H", "2i", 0.0222, 0.668, 0.4928], ["H", "2i", 0.1305, 0.9387, 0.4697], ["H", "2i", 0.1701, 0.3378, 0.7591], ["H", "2i", 0.1865, 0.5883, 0.3883], ["H", "2i", 0.2714, 0.3005, 0.3974], ["H", "2i", 0.2871, 0.8487, 0.3459], ["H", "2i", 0.2822, 0.7547, 0.5704], ["H", "2i", 0.3453, 0.4162, 0.5861], ["Hg", "1a", 0, 0, 0], ["Hg", "2i", 0.5024, 0.2509, 0.0009], ["C", "2i", 0.045, 0.2563, 0.7778], ["C", "2i", 0.1431, 0.8206, 0.3773], ["O", "2i", 0.2314, 0.3844, 0.4843], ["S", "2i", 0.1571, 0.0879, 0.811], ["Cl", "2i", 0.1348, 0.6812, 0.849], ["Cl", "2i", 0.4098, 0.1058, 0.2443], ["Cl", "2i", 0.4135, 0.5477, 0.1905]], "relaxed_in": "r²SCAN+rVV10", "starting_structure": "a measured one from the Crystallography Open Database"}, "values": {"net_doping_per_cm3": [1e+18, 1e+19, 1e+20, 1e+21], "seebeck_coefficient_microvolt_per_K": {"300 K": [-525, -329, -148, -31], "600 K": [-613, -415, -222, -52], "900 K": [-654, -456, -259, -68]}, "seebeck_coefficient_with_scattering_by_density_of_states_microvolt_per_K": {"300 K": [-470, -275, -101, -11], "600 K": [-557, -359, -169, -20], "900 K": [-605, -406, -212, -33]}, "seebeck_coefficient_by_axis_microvolt_per_K": {"best conducting": {"300 K": [-526, -330, -150, -33], "600 K": [-616, -419, -226, -56], "900 K": [-657, -459, -263, -71]}, "second": {"300 K": [-523, -327, -148, -36], "600 K": [-616, -419, -227, -56], "900 K": [-660, -462, -266, -73]}, "third": {"300 K": [-524, -327, -142, 7], "600 K": [-592, -394, -196, -5], "900 K": [-622, -424, -225, -23]}}, "conductivity_over_relaxation_time_1e18_per_ohm_m_s": {"300 K": [0.023, 0.23, 2.2, 15], "600 K": [0.02, 0.2, 1.9, 13], "900 K": [0.016, 0.16, 1.6, 11]}, "conductivity_over_relaxation_time_by_axis_1e18_per_ohm_m_s": {"best conducting": {"300 K": [0.033, 0.33, 3.1, 23], "600 K": [0.029, 0.29, 2.8, 20], "900 K": [0.024, 0.24, 2.4, 17]}, "second": {"300 K": [0.024, 0.24, 2.3, 17], "600 K": [0.021, 0.21, 2.0, 15], "900 K": [0.018, 0.18, 1.7, 13]}, "third": {"300 K": [0.011, 0.11, 1.1, 3.8], "600 K": [0.0089, 0.089, 0.82, 3.4], "900 K": [0.0066, 0.065, 0.6, 2.8]}}, "fermi_level_above_the_conduction_band_bottom_eV": {"300 K": [-0.09, -0.03, 0.05, 0.23], "600 K": [-0.25, -0.13, 0.0, 0.22], "900 K": [-0.42, -0.24, -0.06, 0.2]}, "conductivity_mass_in_electron_masses": {"300 K": [1.2, 1.2, 1.3, 1.9], "600 K": [1.4, 1.4, 1.5, 2.2], "900 K": [1.7, 1.7, 1.8, 2.6]}, "seebeck_mass_in_electron_masses": {"300 K": [1.3, 1.3, 1.3, 1.0], "600 K": [1.3, 1.3, 1.3, 0.87], "900 K": [1.2, 1.2, 1.1, 0.78]}, "highest_power_factor_over_relaxation_time_1e10_W_per_m_K2_s": {"300 K": 4.8, "600 K": 10, "900 K": 12}, "doping_at_that_power_factor_per_cm3": {"300 K": 1e+20, "600 K": 2e+20, "900 K": 3e+20}, "seebeck_coefficient_at_that_power_factor_microvolt_per_K": {"300 K": -138, "600 K": -165, "900 K": -182}, "gap_of_these_bands_eV": 4.03}, "ground_state": {"method": "r²SCAN+rVV10", "program": "dft", "energy_above_hull_meV_per_atom": 63, "magnetic_order": "none"}, "notes_on_the_results": {"notes": ["The bands are r²SCAN's, corrected by a fit to HSE06's own levels at 37 k-points. Near the edges the fit misses a point that is left out of it by about 2 meV, on average.", "The bands have a gap of 4.03 eV, against a gap of 3.21 eV in r²SCAN with spin–orbit coupling.", "Within 0.3 eV of their bottom, the conduction bands have minima at Γ (one valley)."]}, "run_times": {"this_property": ["r²SCAN single point, 2 runs (37 atoms): 14 s (36 k-points) and 19 s (96 k-points) on 16 vCPUs (AMD EPYC).", "r²SCAN single point with band energies, 2 runs (37 atoms, 36 k-points): 12 s (bands at 38 k-points) and 19 s (bands at 92 k-points) on 16 vCPUs (AMD EPYC).", "r²SCAN+SOC single point with band energies, 5 runs (37 atoms, 36 k-points): from 63 s (bands at 7 k-points) to 4.5 min (bands at 88 k-points) on 16 vCPUs, summing to 10 min.", "Gaussian-process model of a hybrid's correction to the bands, 3 runs: 1 to 2 s each on 4 vCPUs (AMD EPYC), summing to 5 s.", "HSE06+SOC single point with band energies, 4 runs (37 atoms, 12 k-points, light settings): from 62 s (bands at 6 k-points) to 2.7 min (bands at 9 k-points) on 32 vCPUs, summing to 7.8 min.", "BoltzTraP2, band interpolation and Boltzmann transport (37 atoms, 14 bands, 204 irreducible k-points): 4 s on 4 vCPUs (AMD EPYC).", "BoltzTraP2, band interpolation and search for valleys (37 atoms, 14 bands, 204 irreducible k-points): 2 s on 4 vCPUs (AMD EPYC).", "Together these used 7.2 vCPU-hours."]}}